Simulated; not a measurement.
{"formula": "YFeO3", "space_group": "Pnma", "property": "relaxed structure and ground state", "method": {"name": "r²SCAN+D4", "program": "dft", "in_general": "The crystal is relaxed with density functional theory in a plane-wave PAW code, using r²SCAN+D4, with spin. That is r²SCAN, a meta-GGA functional, with the D4 correction for dispersion forces. DFT starts from a learned potential's guess (PET-MAD or PET-OMat) where that lies near the starting structure, and from the starting structure too where the guess goes far. A few collinear magnetic orders are tried wherever a moment survives, and the relaxation keeps the starting symmetry unless such an order lowers it. All this is at 0 K, for perfectly ordered crystals, without zero-point energy, spin–orbit coupling or a Hubbard U. D4 adds an attraction between pairs of atoms, whose strength goes by their elements, their numbers of neighbours and their estimated charges, and a term for triples. For many elements the pairs' strength can change abruptly with the number of neighbours, which put steps of up to 40 meV per atom in the energies of their measured crystals as we scaled the cells. Such steps turned up with Be, Na, Mg, K, Ca, Cr, Mn, Fe, Co, Ni, Rb, Sr, Tc, Ru, Pd, In, Sn, Cs, Ba, Eu, Re, Os, Tl and Pb, though seldom with some of them. Smaller ones, of up to about 7 meV per atom, also turned up with some of the other elements, most often Mo and W."}, "notes": ["The dispersion term of r²SCAN+D4 can change abruptly with an atom's number of neighbours. As we scaled measured crystals' cells, this put steps of up to 39 meV per atom in the energies of some with Fe. We didn't check this crystal or its elements' references for such a step. One could make its cell and energy wrong."], "structure": {"cell": {"a": 5.591, "b": 7.583, "c": 5.258}, "sites": [["Y", "4c", 0.0702, 0.25, 0.4809], ["Fe", "4a", 0, 0, 0], ["O", "4c", 0.4606, 0.25, 0.6114], ["O", "8d", 0.1953, 0.5572, 0.6925]], "relaxed_in": "r²SCAN+D4", "starting_structure": "a measured one from the Crystallography Open Database", "before_relaxation": {"space_group": "Pnma", "cell": {"a": 5.588, "b": 7.595, "c": 5.274}, "sites": [["Y", "4c", 0.0685, 0.25, 0.4821], ["Fe", "4a", 0, 0, 0], ["O", "4c", 0.4603, 0.25, 0.6104], ["O", "8d", 0.1954, 0.5567, 0.6922]]}}, "values": {"volume_Å3_per_atom": 11.14, "density_g_per_cm3": 5.74, "formation_energy_eV_per_atom": -2.859, "band_gap_eV": 1.65, "least_direct_gap_eV": 1.65, "magnetic_order": "antiferromagnetic", "net_spin_moment_μB_per_formula_unit": 0.0, "largest_atomic_spin_moment_μB": 3.8}, "measured": ["Measured at an unlisted temperature: a = 5.588 Å, b = 7.595 Å and c = 5.274 Å (Acta Crystallographica B, 1995; COD 2101386). The relaxed volume is 0.4% smaller. In the measured cell, the relaxed fractional coordinates put every atom within 0.02 Å of its measured place."], "notes_on_the_results": {"notes": ["Relaxed YFeO₃: space group Pnma, 20 atoms in the primitive cell, 11.14 Å³ per atom, 5.74 g/cm³", "Neighbours: Y has 8 O at 2.23 to 2.67 Å [1 more O at 3.17 Å]. Fe has 6 O (4 at 2.00 and 2 at 2.03 Å) [FeO₆ octahedron]. O1 has 2 Fe at 2.00 Å (143° apart) and 2 Y at 2.23 and 2.29 Å. O2 has 2 Fe at 2.00 and 2.03 Å (145° apart) and 3 Y (1 at 2.27, 1 at 2.48 and 1 at 2.67 Å). The shortest Y–Fe distance is 3.06 Å, Y–Y 3.70 Å and Fe–Fe 3.79 Å.", "Formation energy: −2.859 eV per atom, from hcp Y (space group P6_3/mmc, ferromagnetic in r²SCAN+D4, unlike the real metal; the moments lower it by about 40 meV per atom), ferromagnetic bcc Fe (space group Im-3m) and O₂ molecules.", "Magnetism: antiferromagnetic, with no net moment. Spins are opposed in all of the Fe–Fe pairs at 3.79 Å and in all at 3.84 Å. The spins form alternating (110) layers, 2.2 Å apart. The pairs that O bridges at over 140° are Fe–O–Fe at 3.79 Å (143°) and 3.84 Å (145°), all opposed. The moments within atomic spheres, whose radii are about 0.4 of each atom's shortest bond and so grow with it, are Fe ±3.80 μB.", "This is the lowest state found from 18 collinear starts. On the structure relaxed from parallel spins, rougher runs with fewer k-points give the states these energies in meV per Fe, by the share of Fe–Fe pairs that are opposed: this order (all at 3.81 Å, all at 3.85 Å and none at 5.28 Å), −274; half at 3.81 Å, all at 3.85 Å and none at 5.28 Å, −238; none at 3.81 Å, all at 3.85 Å and none at 5.28 Å, −198; all at 3.81 Å, half at 3.85 Å and none at 5.28 Å, −195; parallel, 0. With each relaxed and with the full k-points, this state lies 283 meV per Fe below parallel spins. The list leaves out further states, from −193 up.", "Band gap (r²SCAN+D4): 1.65 eV, direct, at the zone-boundary point k = (0, 0.5, 0.5). Here k is in the reciprocal axes of the conventional cell."]}, "run_times": {"this_calculation": ["r²SCAN+D4 single point, 5 runs (20 atoms): from 11 s (72 k-points, light settings) to 28 s (36 k-points, spin-polarised) on 4 vCPUs, summing to 1.8 min.", "r²SCAN+D4 single point, 19 runs (spin-polarised): from 12 s (20 atoms, 72 k-points, light settings) to 46 s (40 atoms, 36 k-points, light settings) on 16 vCPUs, summing to 6.7 min.", "r²SCAN+D4 relaxation, 2 runs (20 atoms, spin-polarised): 38 s (54 k-points, 8 steps) and 44 s (90 k-points, 7 steps) on 16 vCPUs (AMD EPYC).", "r²SCAN+D4 single point with band energies, 2 runs (20 atoms, 180 k-points, spin-polarised): 19 s (bands at 20 k-points) and 30 s (bands at 102 k-points) on 16 vCPUs (AMD EPYC).", "Together these used 2.5 vCPU-hours."]}}